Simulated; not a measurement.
{"formula": "Li3Mg5GeBi3", "space_group": "R3m", "property": "orbital make-up of the electronic states", "method": {"name": "r²SCAN+rVV10, with Löwdin's projections of the states", "program": "our DFT code", "known_error": "In our tests on 61 crystals, our DFT code and VASP agreed within 0.05 eV on a centre and 1 point on a share nine times in ten, but another choice of orbitals often changes a share by 10 to 60% of itself, and typically moves a centre by 0.1 eV, or by 0.3 for an early metal's d and 0.7 for a metal's p."}, "notes": ["Our DFT code projects the states on free atoms' orbitals, made orthogonal by Löwdin's method, and our own script averages over energy, so counts and shares are approximate.", "A shell's centre is the mean energy of the middle 80% of its filled states, over all its element's atoms, and its marks are the means around their 10% and 90% points. Its count includes its share of the bonds, so a formally empty shell has one too.", "Energies are from the valence-band top, and states are counted down to −17 eV. A shell may have gaps between its marks, so its centre is a mean and needn't be a level. Weight in a distant band can pull a mark far out, and the centre too.", "The shares of the highest filled and the lowest empty state are means over any states that are degenerate with them. Those within 0.3 eV can differ, since a flatter band nearby can outweigh that state.", "These states are calculated without spin–orbit coupling, which would split Bi 6p, and could mix or swap the make-up of the band edges.", "The remaining notes are on the crystal's structure and ground state.", "The ground state's two gaps alone don't show whether spin–orbit coupling has inverted the bands.", "Without spin–orbit coupling, the gap in r²SCAN+rVV10 of a compound of Pb, Bi or Po can be far wider than the real one, as it is in PbTe and Bi₂Te₃.", "With spin–orbit coupling a gap in r²SCAN+rVV10 is usually too narrow, unless the bands are inverted, so it needn't be nearer the real one than the gap without."], "caution": "Some of these results are doubtful; see the notes after them.", "values": {"filled_shells": {"Ge 4s": {"electrons_per_atom": 1.7, "centre_eV": -8.28, "lower_mark_eV": -8.8, "upper_mark_eV": -5.2}, "Ge 4p": {"electrons_per_atom": 4.6, "centre_eV": -1.96, "lower_mark_eV": -3.9, "upper_mark_eV": -0.6}, "Bi 6s": {"electrons_per_atom": 1.8, "centre_eV": -10.7, "lower_mark_eV": -11.0, "upper_mark_eV": -8.9}, "Bi 6p": {"electrons_per_atom": 5.0, "centre_eV": -2.12, "lower_mark_eV": -3.8, "upper_mark_eV": -0.8}}, "shares_within_0.3_eV_of_the_valence_band_top_percent": {"Bi 6p": 66, "Ge 4p": 30, "the rest": 4}, "shares_within_0.3_eV_of_the_conduction_band_bottom_percent": {"Ge 4s": 2, "Bi 6p": 2, "Ge 4p": 1, "the rest": 95}, "shares_of_the_highest_filled_state_percent": {"Bi 6p": 69, "Ge 4p": 29, "the rest": 2}, "shares_of_the_lowest_empty_state_percent": {"Ge 4s": 2, "the rest": 97}}, "structure": {"cell": {"a": 4.687, "c": 46.344}, "sites": [["Li", "3a", 0, 0, 0], ["Li", "3a", 0, 0, 0.2471], ["Li", "3a", 0, 0, 0.4951], ["Mg", "3a", 0, 0, 0.1171], ["Mg", "3a", 0, 0, 0.3727], ["Mg", "3a", 0, 0, 0.6221], ["Mg", "3a", 0, 0, 0.7424], ["Mg", "3a", 0, 0, 0.8708], ["Ge", "3a", 0, 0, 0.0587], ["Bi", "3a", 0, 0, 0.3099], ["Bi", "3a", 0, 0, 0.5585], ["Bi", "3a", 0, 0, 0.8074]], "relaxed_in": "r²SCAN+rVV10", "starting_structure": "a calculated one, made by putting other elements into a structure from the Materials Project or the Crystallography Open Database and relaxing it with the learned potential PET-OMat"}, "ground_state": {"method": "r²SCAN+rVV10", "program": "our DFT code", "energy_above_hull_meV_per_atom": 21, "magnetic_order": "none"}, "notes_on_the_results": {"notes": ["The rest of the states lies in shells that aren't named, such as most elements' outer s, or in no orbital, as between the atoms. At the conduction-band bottom it is so large that the named shells are a poor description. Most metals' empty p shells aren't projected on, so their neighbours' counts and shares take in part of that weight."]}, "run_times": {"this_property": ["Our DFT code, r²SCAN+rVV10 single point with density of states (12 atoms, 7×7×7 k-mesh, 14×14×14 k-mesh for the density of states): 2.1 min on 16 vCPUs (Intel Xeon)."]}}